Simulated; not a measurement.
{"material": "Zr₃Cu₄Si₂ on GaAs(001)", "family": "metallic compounds on III–V and II–VI semiconductors", "design": {"semiconductor": "GaAs", "face": "(001)", "contact": "Zr3Cu4Si2"}, "name": "Zr₃Cu₄Si₂ on GaAs(001)", "semiconductor": "GaAs", "semiconductor_face": "(001)", "contact": "Zr3Cu4Si2", "contact_structure": "relaxed from COD 1539121", "contact_space_group": "P-62m", "spin": "none, so any magnetic order is left out", "terminating_element": null, "segregated_element": null, "method": "Periodic cells of alternating semiconductor and contact, each with two interfaces and its own orientation of the contact, which takes the strain. The learned potential PET-MAD chose each cell's endings and arrangement. Our DFT code then relaxed all but the semiconductor's middle in r²SCAN (PAW, 480 eV). A barrier joins r²SCAN's Fermi level to the bulk's HSE06 band edges through the electrostatic potential in that middle, with spin–orbit coupling in the valence edge. It and the interface energy are means of the cell's two interfaces. The interface energy is against the bulk semiconductor and the strained contact, whose strain energy is the learned potential's, at the chemical potentials given, and against the pure element for any added atoms. A relaxation has settled once its forces are under 0.12 eV/Å and the next step promises under 0.03 eV, or once they are under 0.35 eV/Å and two steps have gained under 0.03 eV.", "check_against_measurements": {"summary": "This method failed its comparison with measurements on such contacts. Against 47 published barriers of cleanly laid contacts on III–V crystals, nearly all pure metals and two on an antimony-covered face, it was 0.30 eV off (root mean square), and 0.19 eV too low on average. The difference between two contacts on one crystal was 0.22 eV off, which is worse than the 0.17 eV of predicting none, though the difference between two semiconductors under one metal did beat that. These compounds, the ordered alloys and interface energies are unchecked. So these values are this method's, and aren't known to be a real contact's.", "properties": {}}, "notes": ["arsenic's chemical potential is against its layers as r²SCAN relaxed them, which lie much further apart than in grey arsenic", "every interface is clean and at 0 K; the search lets the outer 3 to 4 Å of each crystal mix, which for a reactive metal can take up most or all of the contact, as that may be only 11 Å thick", "the search is short and can miss the lowest arrangement, and the barriers have no image lowering or band bending", "the k-mesh is shifted to leave out the zone's centre, so states at a band's very edge aren't sampled; a negative barrier means that the Fermi level lies in the band, and its size is rough", "VASP supplied the band edges' small steps from the k-mesh to the true extrema, and the spin–orbit shift"], "caution": "Some of these results are doubtful; see the notes after them.", "electron_barrier_eV": 0.54, "hole_barrier_eV": 0.68, "hse06_band_gap_eV": 1.23, "interface_energy_J_per_m2": 0.35, "values_are": "means over the cells", "cells_without_a_result": 0, "barrier_standard_error_eV": 0.14, "barrier_standard_error_is": "from the 0.14 eV by which such a contact's cells usually scatter", "chemical_potentials_against_the_elements_eV": {"Ga": -0.45, "As": -0.45, "Zr": -0.57, "Cu": -0.42, "Si": -0.85}, "cells": [{"contact_face": "(10-10)", "contact_strains_percent": [0.5, -5.0], "area_angstrom2": 96.5, "formula": "As52Cu32Ga48Si16Zr35", "electron_barrier_eV": 0.54, "hole_barrier_eV": 0.68, "interface_energy_J_per_m2": 0.35, "rough_electron_barriers_at_the_semiconductors_upper_and_lower_faces_from_the_field_in_its_middle_eV": [0.41, 0.67], "k_mesh": [4, 2, 1], "largest_force_eV_per_angstrom": 0.059, "relaxation_settled": true, "thickest_mixed_layer_angstrom": 2.4, "contact_atoms": 83, "contact_atoms_over_3.6_angstrom_from_the_semiconductors": 48, "structure_from_the_learned_potential": {"lattice_angstrom": [[8.019, 0.0, 0.0], [0.0, 12.029, 0.0], [-0.322, 4.988, 36.529]], "species": ["Zr", "Cu", "Zr", "Cu", "Cu", "Cu", "Zr", "Cu", "Zr", "Cu", "Cu", "Cu", "Cu", "Cu", "Cu", "Cu", "Si", "Si", "Si", "Si", "Zr", "Zr", "Zr", "Zr", "Zr", "Zr", "Zr", "Zr", "As", "As", "As", "As", "As", "As", "Ga", "Zr", "Ga", "Ga", "Ga", "Ga", "Ga", "Zr", "As", "As", "As", "As", "As", "As", "Ga", "Ga", "Ga", "Ga", "Ga", "Ga", "As", "As", "As", "As", "As", "As", "Ga", "Ga", "Ga", "Ga", "Ga", "Ga", "As", "As", "As", "As", "As", "As", "Ga", "Ga", "Ga", "Ga", "Ga", "Ga", "As", "As", "As", "As", "As", "As", "Ga", "Ga", "Ga", "Ga", "Ga", "Ga", "As", "As", "As", "As", "As", "As", "Ga", "Ga", "Ga", "Ga", "Ga", "Ga", "As", "As", "As", "As", "As", "As", "Ga", "Ga", "Ga", "Ga", "Ga", "Ga", "As", "As", "As", "As", "As", "As", "Zr", "Ga", "Ga", "Ga", "Ga", "Ga", "Ga", "As", "As", "As", "As", "Zr", "Zr", "Zr", "Zr", "Zr", "Zr", "Zr", "Zr", "Si", "Si", "Si", "Si", "Cu", "Cu", "Cu", "Cu", "Cu", "Cu", "Zr", "Zr", "Cu", "Zr", "Cu", "Zr", "Cu", "Cu", "Cu", "Cu", "Cu", "Cu", "Cu", "Cu", "Si", "Si", "Si", "Si", "Zr", "Zr", "Zr", "Zr", "Zr", "Zr", "Zr", "Zr", "Si", "Si", "Si", "Si", "Cu", "Cu", "Cu", "Cu"], "cartesian_positions_angstrom": [[2.276, 6.842, -15.82], [4.325, 4.723, -15.802], [6.38, 6.87, -15.777], [2.314, 3.309, -15.748], [0.306, 4.763, -15.749], [4.318, 10.761, -15.674], [6.308, 0.766, -15.669], [0.313, 10.759, -15.661], [2.315, 0.741, -15.664], [6.326, 3.344, -15.68], [6.339, 9.47, -15.5], [2.31, 9.441, -15.47], [4.378, 8.585, -14.427], [0.311, 2.59, -14.417], [4.312, 2.561, -14.409], [0.27, 8.595, -14.334], [4.36, 6.26, -14.09], [0.28, 0.267, -13.926], [4.315, 0.258, -13.9], [0.296, 6.279, -13.901], [2.343, 4.554, -13.468], [6.306, 4.554, -13.339], [2.272, 10.59, -12.893], [6.33, 10.538, -12.831], [2.416, 7.53, -12.817], [2.275, 1.624, -12.515], [6.32, 1.625, -12.487], [6.222, 7.398, -12.467], [0.357, 3.517, -11.921], [4.281, 9.068, -11.893], [4.27, 3.381, -11.887], [0.344, 8.829, -11.769], [0.288, -0.02, -11.52], [4.272, 0.004, -11.422], [3.953, 5.793, -11.319], [0.897, 5.986, -10.76], [6.144, 5.933, -10.043], [6.132, 10.019, -9.977], [2.088, 9.942, -9.973], [1.291, 1.994, -9.783], [6.877, 1.941, -9.664], [4.096, 1.938, -9.56], [2.05, 4.176, -8.718], [1.925, 7.813, -8.723], [6.003, 7.97, -8.558], [2.128, 11.977, -8.458], [5.99, 4.026, -8.496], [6.002, 11.975, -8.374], [3.919, 7.967, -7.242], [0.023, 8.026, -7.153], [0.093, 4.022, -7.129], [3.939, 4.105, -7.097], [0.074, 0.014, -7.026], [4.019, 11.971, -6.925], [4.0, 2.047, -5.679], [4.001, 6.064, -5.67], [3.997, 9.916, -5.665], [8.038, 2.037, -5.676], [8.027, 6.031, -5.692], [8.031, 9.999, -5.675], [6.015, 10.024, -4.253], [6.015, 2.005, -4.253], [6.015, 6.015, -4.253], [2.005, 10.024, -4.253], [2.005, 2.005, -4.253], [2.005, 6.015, -4.253], [6.015, 0.0, -2.835], [6.015, 4.01, -2.835], [6.015, 8.019, -2.835], [2.005, 12.029, -2.835], [2.005, 4.01, -2.835], [2.005, 8.019, -2.835], [0.0, 8.019, -1.418], [0.0, 0.0, -1.418], [0.0, 4.01, -1.418], [4.01, 8.019, -1.418], [4.01, 0.0, -1.418], [4.01, 4.01, -1.418], [0.0, 10.024, 0.0], [0.0, 2.005, 0.0], [0.0, 6.015, 0.0], [4.01, 10.024, 0.0], [4.01, 2.005, 0.0], [4.01, 6.015, 0.0], [2.005, 6.015, 1.418], [2.005, 10.024, 1.418], [2.005, 2.005, 1.418], [6.015, 6.015, 1.418], [6.015, 10.024, 1.418], [6.015, 2.005, 1.418], [2.005, 8.019, 2.835], [2.005, 12.029, 2.835], [2.005, 4.01, 2.835], [6.015, 8.019, 2.835], [6.015, 12.029, 2.835], [6.015, 4.01, 2.835], [4.01, 4.01, 4.253], [4.01, 8.019, 4.253], [4.01, 0.0, 4.253], [8.019, 4.01, 4.253], [8.019, 8.019, 4.253], [8.019, 0.0, 4.253], [4.006, 6.042, 5.785], [4.016, 9.998, 5.726], [4.005, 2.013, 5.589], [8.016, 6.047, 5.777], [8.024, 10.012, 5.598], [8.016, 1.992, 5.652], [5.965, 1.922, 6.988], [2.045, 1.923, 6.989], [1.888, 10.063, 7.066], [6.147, 10.064, 7.07], [6.012, 6.136, 7.24], [1.998, 6.134, 7.241], [6.065, 3.935, 8.465], [1.938, 3.935, 8.466], [2.159, 0.011, 8.477], [5.862, 0.01, 8.478], [6.045, 8.163, 8.751], [1.982, 8.156, 8.762], [4.008, 9.948, 9.122], [0.0, 0.494, 9.518], [4.001, 3.489, 9.627], [8.009, 3.045, 9.749], [8.007, 7.694, 10.543], [3.992, 7.665, 10.972], [4.0, 1.534, 11.139], [8.005, 5.302, 11.432], [3.994, 5.27, 11.487], [3.995, 11.148, 11.517], [8.003, 11.209, 11.581], [1.935, 9.354, 11.83], [6.052, 9.351, 11.827], [1.96, 3.412, 11.89], [6.023, 3.416, 11.903], [1.987, 6.423, 12.936], [6.004, 6.423, 12.932], [1.988, 0.42, 12.958], [6.004, 0.421, 12.955], [8.005, 2.218, 13.398], [8.004, 8.194, 13.424], [3.995, 8.219, 13.468], [3.994, 2.256, 13.497], [-0.011, 4.499, 13.918], [3.996, 4.51, 13.926], [3.999, 10.482, 13.923], [-0.01, 10.472, 13.974], [3.998, 0.691, 15.237], [8.007, 0.697, 15.243], [6.017, 8.744, 15.243], [1.976, 8.744, 15.244], [8.006, 6.689, 15.259], [6.035, 2.77, 15.262], [3.996, 6.691, 15.256], [1.958, 2.769, 15.262], [1.999, 11.303, 15.255], [1.99, 5.317, 15.286], [5.999, 11.303, 15.249], [6.005, 5.316, 15.28], [8.006, 4.544, 16.669], [8.004, 10.547, 16.602], [3.997, 4.548, 16.653], [4.001, 10.546, 16.61], [8.007, 2.234, 17.106], [8.005, 8.235, 17.089], [3.997, 2.246, 17.077], [3.999, 8.232, 17.071], [6.004, 6.462, 17.614], [5.993, 0.463, 17.543], [1.988, 6.467, 17.621], [2.005, 0.464, 17.552], [5.998, 3.437, 18.55], [5.999, 9.48, 18.486], [1.996, 3.435, 18.55], [2.0, 9.493, 18.471], [8.004, 5.234, 19.031], [8.0, 11.268, 18.93], [3.994, 5.233, 19.015], [4.01, 11.279, 18.965], [-0.023, 7.551, 19.451], [-0.011, 1.566, 19.472], [4.008, 7.543, 19.436], [4.003, 1.567, 19.471]]}, "structure_relaxed_in_r2scan": {"lattice_angstrom": [[8.019, 0.0, 0.0], [0.0, 12.029, 0.0], [-0.31, 4.948, 36.609]], "species": ["Zr", "Cu", "Zr", "Cu", "Cu", "Cu", "Zr", "Cu", "Zr", "Cu", "Cu", "Cu", "Cu", "Cu", "Cu", "Cu", "Si", "Si", "Si", "Si", "Zr", "Zr", "Zr", "Zr", "Zr", "Zr", "Zr", "Zr", "As", "As", "As", "As", "As", "As", "Ga", "Zr", "Ga", "Ga", "Ga", "Ga", "Ga", "Zr", "As", "As", "As", "As", "As", "As", "Ga", "Ga", "Ga", "Ga", "Ga", "Ga", "As", "As", "As", "As", "As", "As", "Ga", "Ga", "Ga", "Ga", "Ga", "Ga", "As", "As", "As", "As", "As", "As", "Ga", "Ga", "Ga", "Ga", "Ga", "Ga", "As", "As", "As", "As", "As", "As", "Ga", "Ga", "Ga", "Ga", "Ga", "Ga", "As", "As", "As", "As", "As", "As", "Ga", "Ga", "Ga", "Ga", "Ga", "Ga", "As", "As", "As", "As", "As", "As", "Ga", "Ga", "Ga", "Ga", "Ga", "Ga", "As", "As", "As", "As", "As", "As", "Zr", "Ga", "Ga", "Ga", "Ga", "Ga", "Ga", "As", "As", "As", "As", "Zr", "Zr", "Zr", "Zr", "Zr", "Zr", "Zr", "Zr", "Si", "Si", "Si", "Si", "Cu", "Cu", "Cu", "Cu", "Cu", "Cu", "Zr", "Zr", "Cu", "Zr", "Cu", "Zr", "Cu", "Cu", "Cu", "Cu", "Cu", "Cu", "Cu", "Cu", "Si", "Si", "Si", "Si", "Zr", "Zr", "Zr", "Zr", "Zr", "Zr", "Zr", "Zr", "Si", "Si", "Si", "Si", "Cu", "Cu", "Cu", "Cu"], "cartesian_positions_angstrom": [[2.276, 6.913, -15.85], [4.304, 4.743, -15.832], [6.344, 6.93, -15.821], [2.288, 3.327, -15.803], [0.288, 4.788, -15.768], [4.294, 10.766, -15.727], [6.296, 0.794, -15.7], [0.3, 10.758, -15.729], [2.289, 0.773, -15.691], [6.311, 3.354, -15.747], [6.319, 9.532, -15.448], [2.291, 9.487, -15.402], [4.364, 8.609, -14.445], [0.3, 2.595, -14.447], [4.289, 2.555, -14.463], [0.242, 8.588, -14.373], [4.342, 6.282, -14.112], [0.259, 0.251, -13.962], [4.296, 0.245, -13.932], [0.284, 6.283, -13.904], [2.36, 4.565, -13.534], [6.271, 4.561, -13.437], [2.212, 10.572, -12.828], [6.335, 10.52, -12.8], [2.391, 7.543, -12.815], [2.254, 1.605, -12.53], [6.302, 1.63, -12.536], [6.212, 7.394, -12.486], [0.335, 3.513, -11.978], [4.256, 9.063, -11.791], [4.266, 3.386, -11.914], [0.323, 8.811, -11.718], [0.243, 0.02, -11.552], [4.282, 0.009, -11.477], [3.952, 5.787, -11.35], [0.885, 5.995, -10.826], [6.129, 5.947, -10.042], [6.186, 10.026, -9.953], [2.122, 9.959, -9.946], [1.37, 1.992, -9.752], [6.959, 1.93, -9.728], [4.172, 1.915, -9.632], [2.041, 4.19, -8.708], [1.917, 7.826, -8.708], [5.98, 7.978, -8.552], [2.158, 11.977, -8.414], [5.983, 4.004, -8.525], [5.998, 11.986, -8.378], [3.904, 7.963, -7.227], [0.01, 8.015, -7.15], [0.079, 4.02, -7.145], [3.935, 4.1, -7.107], [0.074, 0.008, -7.036], [4.045, 11.955, -6.89], [4.004, 2.049, -5.67], [4.004, 6.052, -5.665], [4.002, 9.902, -5.641], [8.035, 2.036, -5.674], [8.021, 6.02, -5.689], [8.026, 9.999, -5.673], [6.015, 10.024, -4.253], [6.015, 2.005, -4.253], [6.015, 6.015, -4.253], [2.005, 10.024, -4.253], [2.005, 2.005, -4.253], [2.005, 6.015, -4.253], [6.015, 0.0, -2.835], [6.015, 4.01, -2.835], [6.015, 8.019, -2.835], [2.005, 12.029, -2.835], [2.005, 4.01, -2.835], [2.005, 8.019, -2.835], [0.0, 8.019, -1.418], [0.0, 0.0, -1.418], [0.0, 4.01, -1.418], [4.01, 8.019, -1.418], [4.01, 0.0, -1.418], [4.01, 4.01, -1.418], [0.0, 10.024, 0.0], [0.0, 2.005, 0.0], [0.0, 6.015, 0.0], [4.01, 10.024, 0.0], [4.01, 2.005, 0.0], [4.01, 6.015, 0.0], [2.005, 6.015, 1.418], [2.005, 10.024, 1.418], [2.005, 2.005, 1.418], [6.015, 6.015, 1.418], [6.015, 10.024, 1.418], [6.015, 2.005, 1.418], [2.005, 8.019, 2.835], [2.005, 12.029, 2.835], [2.005, 4.01, 2.835], [6.015, 8.019, 2.835], [6.015, 12.029, 2.835], [6.015, 4.01, 2.835], [4.01, 4.01, 4.253], [4.01, 8.019, 4.253], [4.01, 0.0, 4.253], [8.019, 4.01, 4.253], [8.019, 8.019, 4.253], [8.019, 0.0, 4.253], [4.005, 6.053, 5.766], [4.008, 10.01, 5.719], [4.005, 2.015, 5.584], [8.015, 6.054, 5.76], [8.017, 10.023, 5.582], [8.015, 1.995, 5.643], [5.967, 1.919, 6.984], [2.042, 1.921, 6.984], [1.875, 10.088, 7.056], [6.141, 10.088, 7.059], [6.011, 6.179, 7.234], [1.998, 6.179, 7.234], [6.044, 3.952, 8.424], [1.956, 3.954, 8.423], [2.169, 0.023, 8.49], [5.84, 0.021, 8.491], [6.089, 8.212, 8.737], [1.916, 8.21, 8.738], [4.001, 9.843, 9.146], [-0.005, 0.544, 9.54], [3.998, 3.458, 9.637], [8.009, 3.145, 9.7], [8.004, 7.574, 10.777], [3.994, 7.594, 11.02], [3.992, 1.479, 11.147], [8.003, 5.164, 11.493], [3.993, 5.198, 11.504], [3.992, 11.107, 11.532], [8.003, 11.175, 11.543], [1.912, 9.3, 11.819], [6.073, 9.3, 11.821], [1.991, 3.336, 11.982], [5.996, 3.336, 11.982], [1.992, 6.357, 12.924], [5.995, 6.357, 12.923], [1.954, 0.364, 12.979], [6.031, 0.364, 12.978], [8.003, 2.183, 13.439], [8.003, 8.141, 13.431], [3.993, 8.182, 13.47], [3.993, 2.194, 13.524], [-0.018, 4.461, 13.962], [3.992, 4.466, 13.965], [3.991, 10.448, 13.926], [-0.018, 10.416, 13.992], [3.992, 0.645, 15.276], [8.001, 0.662, 15.273], [6.007, 8.704, 15.255], [1.978, 8.705, 15.255], [8.003, 6.654, 15.281], [6.018, 2.757, 15.302], [3.993, 6.658, 15.278], [1.968, 2.756, 15.303], [1.988, 11.257, 15.275], [1.987, 5.302, 15.304], [5.998, 11.254, 15.269], [5.998, 5.302, 15.304], [8.005, 4.5, 16.704], [8.001, 10.5, 16.651], [3.992, 4.507, 16.696], [3.996, 10.495, 16.65], [8.002, 2.196, 17.136], [8.002, 8.179, 17.116], [3.992, 2.205, 17.111], [3.991, 8.18, 17.107], [5.997, 6.404, 17.657], [5.992, 0.415, 17.539], [1.984, 6.406, 17.66], [1.99, 0.416, 17.55], [5.995, 3.371, 18.632], [6.001, 9.447, 18.516], [1.989, 3.366, 18.639], [1.986, 9.46, 18.507], [8.001, 5.185, 19.071], [7.995, 11.242, 18.987], [3.986, 5.19, 19.065], [4.006, 11.243, 18.994], [-0.026, 7.514, 19.472], [-0.028, 1.526, 19.493], [3.998, 7.509, 19.462], [3.994, 1.526, 19.488]]}}], "notes_on_the_results": {"notes": ["in cell 1 the two interfaces together are rich in the semiconductor's anions, as the search could choose among a face's endings and add atoms; a real contact with fewer to draw on could have another barrier", "the chemical potentials given are in the middle of the range that the two crystals allow; the search could add or remove atoms at those, as if from a reservoir, and the interface energy includes what that gained; had the two crystals been their only source, with pure elements left over, the same cells would give about 1.5 J/m², or less if those elements reacted in turn", "in its cell the two crystals have mixed, so the interface isn't abrupt: the barrier there is that of the mixed layer found, and not of the contact's own crystal and face, and the interface energy includes the heat of that reaction, as far as this thin cell and short search let it go", "the calculated gap is 0.2 to 0.4 eV narrower than the measured one"]}, "run_times": ["structure search with the learned potential PET-MAD (183 atoms): 1,736 s on 16 vCPUs (AMD EPYC).", "r²SCAN relaxation in our DFT code (183 atoms): 463 s on 16 vCPUs (AMD EPYC).", "r²SCAN single point in our DFT code (183 atoms): 367 s on 60 vCPUs (AMD EPYC)."]}